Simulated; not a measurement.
{"formula": "Ba2ZnGaN", "space_group": "P2_1/m", "property": "magnetic moments under pressure", "method": {"name": "r²SCAN+rVV10, from cells of slightly less and more volume with the shape and atoms relaxed, at 0 K", "program": "dft", "known_error": "In our tests of r²SCAN on three strongly magnetic metals, the net moment's fall with pressure was within 12% of the measured one in two of them, but three times too small in YFe₂, and in 29 crystals whose d ln m/d ln V was 1 or more, another meta-GGA found no magnetic order in half, and typically differed by a factor of two in the rest."}, "notes": ["The remaining notes are on the crystal's structure and ground state.", "r²SCAN+rVV10 can give a metal moments that are too large, or that the real one lacks, and can choose the wrong order."], "caution": "The crystal's structure or ground state is in some doubt; see the notes after the results.", "values": {"log_moment_slope_with_log_volume": 0.38, "hydrostatic_bulk_modulus_GPa": 37.9}, "structure": {"cell": {"a": 7.631, "b": 4.036, "c": 9.299, "beta": 109.45}, "sites": [["Ba", "2e", 0.1872, 0.25, 0.3793], ["Ba", "2e", 0.1959, 0.25, 0.962], ["Zn", "2e", 0.5563, 0.25, 0.7533], ["Ga", "2e", 0.6683, 0.25, 0.2964], ["N", "2e", 0.8231, 0.25, 0.8299]], "relaxed_in": "r²SCAN+rVV10", "starting_structure": "a calculated one from the Alexandria database"}, "ground_state": {"method": "r²SCAN+rVV10", "program": "dft", "energy_above_hull_meV_per_atom": 96, "magnetic_order": "antiferromagnetic"}, "notes_on_the_results": {"notes": ["With 2% less and more volume (steps of 0.02 in ln V), and the shape and atoms relaxed, in the same magnetic order, the pressure changes by +0.79 and −0.72 GPa, which is a bulk modulus of 37.9 GPa. Each 1% of volume changes a by 0.33%, b by 0.30% and c by 0.42%, and the angles too.", "The integral of the spin density's size, which is 0.16 μB per atom, changes by −0.84% when squeezed and by +0.69% when stretched, so d ln m/d ln V is 0.38.", "The remaining notes are on the crystal's structure and ground state.", "In its magnetic order, a distortion strains the crystal by up to 0.3% and shifts atoms by up to 0.01 Å, which is averaged out in the structure that is given."]}, "run_times": {"this_property": ["r²SCAN+rVV10 relaxation in a fixed cell, 11 runs (20 atoms, 160 k-points, spin-polarised): from 2.0 min (2 steps) to 6.8 min (4 steps) on 16 vCPUs (Intel Xeon), summing to 37 min."]}}